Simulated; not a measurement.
{"formula": "BaCrSi4O10", "space_group": "P4/ncc", "property": "dielectric response", "method": {"name": "r²SCAN+U (U = 1 eV on Cr) finite displacements for the vibrations and the Born charges, by forces and Berry phases, and HSE06 perturbation theory for the electronic permittivity, at 0 K, in its magnetic order", "program": "dft", "known_error": "In our tests of this method on magnetic insulators in which HSE06 gave a value, most of them with a U, the electronic permittivity was typically 5% from the measured one (12 crystals, whose mean errors reached 10%), and the static one typically 7% (15, many measured at room temperature, whose mean errors reached 21%)."}, "notes": ["Perturbation theory here doesn't take r²SCAN with spin, so the electronic permittivity is HSE06's, on the same structure.", "The indices and the reflectance, at normal incidence, hold well below the gap and above the vibrations, and the polarisability is by Clausius and Mossotti's relation. A single permittivity is a mean over directions, and the single index and the reflectance follow from the mean electronic permittivity. The principal indices are listed lowest first, and the birefringence is their spread.", "Tensors have x along a and y in the plane of a and b, and a Born tensor is that of the atom at its site's listed position, with a row for each direction of the field. An element's sites are numbered in the structure's order.", "The listed frequencies are harmonic, at Γ and transverse, with each degenerate set given once. Stability away from Γ wasn't calculated.", "The remaining notes are on the crystal's structure and ground state.", "In our tests on oxides, the gap in r²SCAN with a U missed measured ones by 0.5 eV on average, and was about as often too wide as too narrow.", "r²SCAN+U can choose the wrong magnetic order, or give one to a crystal that really has none."], "caution": "Some of these results are doubtful; see the notes after them.", "values": {"static_permittivity": 6.32, "electronic_permittivity": 2.57, "ionic_permittivity": 3.75, "refractive_index": 1.6, "principal_refractive_indices": [1.598, 1.607, 1.607], "birefringence": 0.009, "reflectance_below_the_gap": 0.054, "electronic_polarisability_Å3_per_formula_unit": 18.9, "static_permittivity_tensor": [[6.25, 0, 0], [0, 6.25, 0], [0, 0, 6.47]], "electronic_permittivity_tensor": [[2.58, 0, 0], [0, 2.58, 0], [0, 0, 2.55]], "born_charges_e": [{"site": "Ba", "mean": 2.67, "tensor": [[2.61, -0.02, 0], [0.02, 2.61, 0], [0, 0, 2.79]]}, {"site": "Cr", "mean": 1.93, "tensor": [[2.63, 0, 0], [0, 2.63, 0], [0, 0, 0.51]]}, {"site": "Si", "mean": 3.37, "tensor": [[3.4, 0.03, -0.06], [0.1, 3.27, 0.01], [0.02, 0.05, 3.43]]}, {"site": "O1", "mean": -1.82, "tensor": [[-1.17, -0.14, 0.4], [-0.14, -1.17, 0.4], [0.32, 0.32, -3.12]]}, {"site": "O2", "mean": -1.87, "tensor": [[-1.3, 0.21, 0.21], [0.24, -3.02, -0.01], [0.17, -0.02, -1.29]]}, {"site": "O3", "mean": -1.74, "tensor": [[-2.07, -0.46, 0.08], [-0.44, -1.74, 0.4], [0, 0.35, -1.4]]}], "infrared_active_frequencies_cm-1": [27, 41, 74, 78, 100, 129, 138, 164, 204, 238, 257, 287, 295, 307, 333, 355, 385, 412, 416, 423, 463, 469, 518, 533, 572, 593, 653, 750, 1006, 1016, 1029, 1059, 1082, 1113, 1171, 1199], "permittivity_that_each_adds": [0.4, 0.0, 0.0, 0.1, 0.95, 0.37, 0.0, 0.03, 0.1, 0.02, 0.03, 0.05, 0.05, 0.01, 0.0, 0.01, 0.01, 0.02, 0.01, 0.5, 0.16, 0.0, 0.05, 0.21, 0.04, 0.0, 0.11, 0.0, 0.2, 0.01, 0.0, 0.16, 0.03, 0.0, 0.01, 0.11], "other_optical_frequencies_cm-1": [30, 35, 39, 61, 64, 69, 71, 83, 86, 89, 95, 96, 100, 107, 112, 116, 126, 129, 132, 137, 138, 144, 150, 167, 195, 227, 227, 233, 235, 242, 258, 288, 292, 306, 310, 311, 312, 315, 334, 336, 336, 341, 343, 361, 364, 369, 371, 372, 383, 383, 388, 404, 405, 410, 412, 415, 417, 419, 427, 428, 451, 455, 464, 466, 467, 467, 529, 548, 554, 563, 595, 600, 654, 659, 660, 751, 752, 764, 765, 777, 777, 787, 990, 991, 1006, 1011, 1012, 1018, 1030, 1031, 1031, 1059, 1062, 1062, 1081, 1092, 1101, 1115, 1117, 1117, 1153, 1155, 1176, 1281], "highest_polar_longitudinal_frequency_cm-1": 1285}, "structure": {"origin_choice": 2, "cell": {"a": 7.546, "c": 16.19}, "sites": [["Ba", "4b", 0.75, 0.25, 0], ["Cr", "4c", 0.25, 0.25, 0.0924], ["Si", "16g", 0.0174, 0.0664, 0.3456], ["O", "8f", 0.5285, 0.4715, 0.25], ["O", "16g", 0.0035, 0.2206, 0.8631], ["O", "16g", 0.0235, 0.1139, 0.0903]], "relaxed_in": "r²SCAN+U (U = 1 eV on Cr)", "starting_structure": "a measured one from the Crystallography Open Database"}, "ground_state": {"method": "r²SCAN+U", "program": "dft", "energy_above_hull_meV_per_atom": 6, "magnetic_order": "antiferromagnetic", "kind_of_order_is_decided_in_this_method": false}, "notes_on_the_results": {"notes": ["Of the 3.75 that the ions add to the mean permittivity, 0.95 comes from the vibration at 100 cm⁻¹ (kinetic energy 63% Ba and 22% O), 0.50 from that at 423 cm⁻¹ (69% O and 27% Si) and 0.40 from that at 27 cm⁻¹ (79% O). The polar vibrations' mean frequency, weighted by what each adds and taken over inverse squares, is 75 cm⁻¹.", "The lowest optical vibration's kinetic energy is 79% O, and the highest one's 73% O and 27% Si.", "The lowest vibration at Γ, at 27 cm⁻¹, is too near zero to tell whether the crystal would distort.", "The structure's symmetry forbids piezoelectricity.", "For comparison, the crystal was relaxed again and calculated wholly in PBEsol, with a U of 2.8 eV on Cr. Its volume there is 0.2% smaller. Its gap on the k-mesh is then 3.02 eV. That gives a mean electronic permittivity of 2.81 and a static one of 6.56, with the lowest vibration at 29 cm⁻¹. That relaxation, and any run in PBEsol with phonons or Berry phases, count in this record's times, but not in its values.", "The remaining notes are on the crystal's structure and ground state.", "The magnetic order is undecided, since the lowest states are too close to rank with confidence.", "The gap depends on the order: in r²SCAN+U and on the same k-points, another state, with a net moment of 4.0 μB per formula unit, has a gap that is 0.21 eV narrower."]}, "run_times": {"this_property": ["r²SCAN+U finite-difference Γ-point phonons with their ground state (64 atoms, 18 k-points, spin-polarised): 28 min on 16 vCPUs (AMD EPYC).", "r²SCAN+U single point with Berry-phase polarisation, 28 runs (64 atoms, 18 k-points, spin-polarised): 23 to 82 s each on 16 vCPUs, summing to 21 min.", "HSE06 single point (64 atoms, 4 k-points, spin-polarised): 9.6 min on 16 vCPUs (AMD EPYC).", "HSE06 DFPT permittivity and Born charges with their ground state (64 atoms, 4 k-points, further k-points of its own for the field's response, spin-polarised): 5.7 min on 32 vCPUs (AMD EPYC).", "PBEsol+U single point, 3 runs (64 atoms, spin-polarised): from 33 s (18 k-points) to 76 s (75 k-points) on 16 vCPUs (AMD EPYC), summing to 2.6 min.", "PBEsol+U search for the lowest filling of the orbitals (64 atoms, 4 k-points, spin-polarised, light settings): 57 s on 4 vCPUs (AMD EPYC).", "PBEsol+U relaxation (64 atoms, 18 k-points, spin-polarised, 5 steps): 71 s on 16 vCPUs (AMD EPYC).", "PBEsol+U single point with band energies, 2 runs (64 atoms, 75 k-points, spin-polarised): 75 s (bands at 3 k-points) and 1.7 min (bands at 15 k-points) on 16 vCPUs (AMD EPYC).", "PBEsol+U DFPT Γ-point phonons, permittivity and Born charges with their ground state (64 atoms, 18 k-points, further k-points of its own for the field's response, spin-polarised): 12 min on 16 vCPUs (AMD EPYC).", "Together these used 24 vCPU-hours."]}}